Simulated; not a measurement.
{"formula": "SnSbO2Br", "space_group": "Cmcm", "property": "spin–orbit splittings at the band edges", "method": {"name": "r²SCAN with spin–orbit coupling", "program": "dft", "known_error": "In our tests on 11 semiconductors with no atom heavier than tellurium, r²SCAN's split-off energies were typically 5% under the measured ones (in Carrier and Wei, arXiv:cond-mat/0403409), while its gaps are usually too narrow, and its spin splittings have had only one test against measurement (Sakano et al., arXiv:1205.3005)."}, "notes": ["The bands, and so the gap, were made self-consistent with spin–orbit coupling, with no atom moved.", "The crystal has an inversion, which with time reversal keeps every level twofold, so no band's spins are split.", "Coordinates of k are in the reciprocal axes of the conventional cell.", "The remaining notes are on the crystal's structure and ground state.", "The gap in r²SCAN is typically 20 to 30% too narrow, by our tests."], "values": {"r²SCAN_gap_without_the_coupling_eV": 1.8, "r²SCAN_gap_with_the_coupling_eV": 1.76, "valence_top_at": "near k = (0.58, 0, 0.44)", "conduction_bottom_at": "Γ", "valence_spin_splitting_meV": 0, "valence_spin_splitting_coefficient_α_eV_Å": 0, "conduction_spin_splitting_meV": 0, "conduction_spin_splitting_coefficient_α_eV_Å": 0}, "structure": {"cell": {"a": 5.561, "b": 12.684, "c": 5.471}, "sites": [["Sn", "4c", 0, 0.1035, 0.25], ["Sb", "4c", 0, 0.4195, 0.25], ["O", "8e", 0.2678, 0, 0], ["Br", "4c", 0, 0.7558, 0.25]], "relaxed_in": "r²SCAN", "starting_structure": "a calculated one from the Alexandria database"}, "ground_state": {"method": "r²SCAN", "program": "dft", "energy_above_hull_meV_per_atom": 81, "magnetic_order": "none"}, "notes_on_the_results": {"notes": ["Without the coupling, neither edge is a threefold level that lies clear of the other bands, so no split-off energy is given."]}, "run_times": {"this_property": ["r²SCAN+SOC single point with band energies (10 atoms, 48 k-points, with a search for the band edges over many further k-points): 19 s on 16 vCPUs (Intel Xeon)."]}}